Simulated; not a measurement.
{"formula": "C20H14N6PdS4", "space_group": "P-1", "property": "band gap under pressure", "method": {"name": "r²SCAN+rVV10, from cells of slightly less and more volume with the shape and atoms relaxed, at 0 K", "program": "dft", "known_error": "In our tests of r²SCAN on nine mostly stiff crystals without moments, the gap's dE/d ln V was on average 1.0 eV from the measured one and its dE/dP 7 meV per GPa, though a soft crystal's error per GPa can be many times that."}, "notes": ["Its molecules, chains or layers are only weakly bound to one another, so the modulus, and any slope per GPa, is rough."], "caution": "The crystal's structure or ground state is in some doubt; see the notes after the results.", "values": {"gap_slope_with_pressure_meV_per_GPa": 95.6, "gap_slope_with_log_volume_eV": -1.22, "least_direct_gap_slope_with_log_volume_eV": -1.46, "hydrostatic_bulk_modulus_GPa": 12.8}, "structure": {"cell": {"a": 6.357, "b": 7.414, "c": 11.079, "alpha": 87.32, "beta": 82.73, "gamma": 84.46}, "sites": [["Pd", "1a", 0, 0, 0], ["C", "2i", 0.0358, 0.5403, 0.1632], ["C", "2i", 0.0584, 0.4616, 0.944], ["C", "2i", 0.0752, 0.3835, 0.7338], ["C", "2i", 0.0892, 0.8172, 0.6102], ["C", "2i", 0.1062, 0.8656, 0.7301], ["C", "2i", 0.2685, 0.3841, 0.9408], ["C", "2i", 0.295, 0.8216, 0.7784], ["C", "2i", 0.3742, 0.311, 0.836], ["C", "2i", 0.4, 0.2409, 0.6221], ["C", "2i", 0.4672, 0.7201, 0.7125], ["N", "2i", 0.0782, 0.7747, 0.5119], ["N", "2i", 0.278, 0.3118, 0.7342], ["N", "2i", 0.3908, 0.3697, 0.337], ["H", "2i", 0.0067, 0.3779, 0.6495], ["H", "2i", 0.1962, 0.4822, 0.1707], ["H", "2i", 0.2893, 0.2039, 0.5623], ["H", "2i", 0.3535, 0.3747, 0.0196], ["H", "2i", 0.4939, 0.3465, 0.5782], ["H", "2i", 0.4932, 0.8753, 0.354], ["H", "2i", 0.4633, 0.75, 0.1704], ["S", "2i", 0.1176, 0.0309, 0.186], ["S", "2i", 0.3318, 0.8772, 0.924]], "relaxed_in": "r²SCAN+rVV10", "starting_structure": "a measured one from the Crystallography Open Database"}, "ground_state": {"method": "r²SCAN+rVV10", "program": "dft", "energy_above_hull_meV_per_atom": 277, "band_gap_eV": 0.5, "magnetic_order": "none"}, "notes_on_the_results": {"notes": ["With 2% less and more volume (steps of 0.02 in ln V), and the shape and atoms relaxed, the pressure changes by +0.28 and −0.23 GPa, which is a bulk modulus of 12.8 GPa. Each 1% of volume changes a by 0.42%, b by 0.54% and c by 0.05%, and the angles too.", "The r²SCAN+rVV10 gap changes by +25 meV when squeezed and by −24 meV when stretched, so dE/d ln V is −1.22 eV and dE/dP is 95.6 meV per GPa.", "The least direct gap changes by +30 meV when squeezed and by −29 meV when stretched, so its dE/d ln V is −1.46 eV and its dE/dP is 114.1 meV per GPa.", "The remaining notes are on the crystal's structure and ground state.", "Its volume ends 6% smaller than in the measured structure from which it began. The calculation leaves out thermal and zero-point expansion.", "In our tests on crystals of molecules, so narrow a gap in r²SCAN+rVV10 was typically 25 to 40% narrower than HSE06's."]}, "run_times": {"this_property": ["r²SCAN+rVV10 relaxation in a fixed cell, 11 runs (45 atoms, 80 k-points): from 28 s (1 step) to 85 s (7 steps) on 16 vCPUs (Intel Xeon), summing to 12 min.", "r²SCAN+rVV10 single point with band energies, 3 runs (45 atoms, 48 k-points, bands at 38 k-points): 19 to 25 s each on 16 vCPUs (Intel Xeon), summing to 65 s.", "Together these used 3.5 vCPU-hours."]}}